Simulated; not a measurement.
{"formula": "NaCuSc2Se4", "space_group": "Cmcm", "property": "electric field gradients and quadrupole couplings", "method": {"name": "r²SCAN", "program": "dft", "known_error": "In our tests on 74 crystals, 83 quadrupole couplings of various elements lay typically 10% from the measured ones, and within 25% four times in five, though small ones can be far off."}, "notes": ["The gradients are for atoms at rest. Vzz is the tensor's principal value of largest size. A coupling is the size of eQVzz/h, for the isotope's tabulated quadrupole moment Q (Stone, IAEA, INDC(NDS)-0833, 2021). A site's number counts its element's sites in the structure's order.", "The remaining notes are on the crystal's structure and ground state.", "r²SCAN puts Cu's and Ag's filled d levels too high, so such a compound's gap is typically 0.6 to 1.1 eV too narrow, and can close."], "caution": "Some of these results are doubtful; see the notes after them.", "structure": {"cell": {"a": 3.872, "b": 13.002, "c": 13.766}, "sites": [["Na", "4c", 0, 0.1218, 0.25], ["Cu", "4c", 0, 0.8431, 0.25], ["Sc", "8f", 0, 0.3671, 0.0686], ["Se", "4a", 0, 0, 0], ["Se", "4c", 0, 0.451, 0.25], ["Se", "8f", 0, 0.2691, 0.6109]], "relaxed_in": "r²SCAN", "starting_structure": "a calculated one from the Alexandria database"}, "values": {"sites": {"Na": {"Vzz_1e21_V_per_m2": 0.32, "asymmetry": 0.91, "isotope": "23Na", "quadrupole_coupling_size_MHz": 0.814, "highest_NQR_line_MHz": 0.46}, "Cu": {"Vzz_1e21_V_per_m2": 2.75, "asymmetry": 0.61, "Vzz_axis": "along c", "isotope": "63Cu", "quadrupole_coupling_size_MHz": 14.6, "highest_NQR_line_MHz": 7.77}, "Sc": {"Vzz_1e21_V_per_m2": 0.59, "asymmetry": 0.72, "isotope": "45Sc", "quadrupole_coupling_size_MHz": 3.14, "highest_NQR_line_MHz": 0.637}, "Se1": {"Vzz_1e21_V_per_m2": -9.29, "asymmetry": 0.25}, "Se2": {"Vzz_1e21_V_per_m2": 4.46, "asymmetry": 0.63}, "Se3": {"Vzz_1e21_V_per_m2": 8.66, "asymmetry": 0.12}}}, "ground_state": {"method": "r²SCAN", "program": "dft", "energy_above_hull_meV_per_atom": 23, "magnetic_order": "none"}, "notes_on_the_results": {"notes": ["By Löwdin's projections, Cu's d orbitals hold 9.78 electrons, and dxy + dx²−y² − (dxz + dyz)/2 − dz² is +0.03, with z along the axis of Vzz. These counts move charge from anions to cations, so they compare only between sites with like neighbours, and to about 0.03 electron. A positive imbalance makes Vzz more positive, but uneven p orbitals, which aren't counted, often outweigh it.", "Where the asymmetry is near 1, Vzz's sign and axis say little."]}, "run_times": {"this_property": ["r²SCAN single point with electric field gradients (16 atoms, 180 k-points): 17 s on 16 vCPUs (Intel Xeon).", "r²SCAN single point (16 atoms, 180 k-points): 22 s on 16 vCPUs (Intel Xeon).", "Together these used 10 vCPU-minutes."]}}